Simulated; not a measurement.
{"formula": "La2Pt2Au3", "space_group": "C2/m", "property": "relaxed structure and formation energy", "method": {"name": "r²SCAN", "program": "our DFT code", "known_error": "On alloys and other crystals with few anions or none in our tests, it missed measured formation enthalpies by 0.05 eV per atom and volumes by 1.5% on average. Its competing phases and elements may have used any of our builds. Put on one zero, their energies agreed within 0.13 meV per atom in nine of ten, but about one magnetic run in fifty ended in another state."}, "notes": ["A learned potential took the relaxation's first steps, and DFT finished it. No distortion of lower symmetry was looked for, except any that an order of spins or orbitals brings, so the crystal may be unstable against one.", "The values with spin–orbit coupling rest on a further run, with no atom moved. All the others leave it out. In our tests on six compounds, our DFT code and VASP differed by 0.01 eV per atom on average in the coupling's effect on the formation energy.", "The hull is built from a list of measured and predicted phases of these elements, in the same method. Most of those were relaxed by a learned potential and then loosely by DFT, which in a few left the potential's cell as it was.", "In our tests the cohesive energies of 22 transition metals missed by 0.4 eV per atom on average, and a compound carries its elements' errors in proportion.", "The states at the Fermi level are averaged over about 0.1 eV.", "A label such as Au1 counts that element's sites, in the structure's order.", "The formation energy is relative to double hcp La, fcc Pt and fcc Au.", "Our list of phases has no other structure of this formula, so none was compared."], "structure": {"cell": {"a": 10.291, "b": 4.241, "c": 7.144, "beta": 97.87}, "sites": [["La", "4i", 0.3835, 0, 0.6772], ["Pt", "4i", 0.0944, 0, 0.6485], ["Au", "2a", 0, 0, 0], ["Au", "4i", 0.3009, 0, 0.1219]], "relaxed_in": "r²SCAN", "before_relaxation": {"source": "a calculated one from the Alexandria database", "space_group": "C2/m", "cell": {"a": 10.311, "b": 4.282, "c": 7.17, "beta": 97.41}, "sites": [["La", "4i", 0.3838, 0, 0.6768], ["Pt", "4i", 0.0946, 0, 0.6469], ["Au", "2a", 0, 0, 0], ["Au", "4i", 0.3003, 0, 0.124]]}}, "values": {"formation_energy_eV_per_atom": -0.893, "energy_above_hull_meV_per_atom": 55, "cohesive_energy_eV_per_atom": 5.11, "band_gap_eV": 0.0, "states_at_fermi_level_per_eV_per_atom": 0.38, "unenhanced_sommerfeld_coefficient_mJ_per_K2_per_mol_of_atoms": 0.9, "density_g_per_cm3": 13.54, "volume_Å3_per_atom": 22.06, "magnetic_order": "none", "formation_energy_with_spin_orbit_eV_per_atom": -0.872, "band_gap_with_spin_orbit_eV": 0.0, "states_at_fermi_level_with_spin_orbit_per_eV_per_atom": 0.41, "dimensions_of_bonding": 3, "is_polar": false, "nearest_neighbours_Å": {"Pt–Pt": 2.67, "Pt–Au": 2.8, "La–Pt": 2.95}, "neighbours": {"La": "5 Pt (1 at 2.95, 2 at 3.06 and 2 at 3.18 Å), 6 Au at 3.24 to 3.40 Å and 1 La at 3.72 Å", "Pt": "1 Pt at 2.67 Å, 3 Au (2 at 2.80 and 1 at 2.81 Å) and 5 La (1 at 2.95, 2 at 3.06 and 2 at 3.18 Å)", "Au1": "2 Pt at 2.81 Å (180° apart), 6 Au (2 at 3.10 and 4 at 3.15 Å) and 4 La at 3.24 Å [cuboctahedron]", "Au2": "2 Pt at 2.80 Å, 5 Au (2 at 2.85, 1 at 3.10 and 2 at 3.15 Å) and 4 La (2 at 3.30, 1 at 3.37 and 1 at 3.40 Å)"}, "lowest_mixture_of_other_formulas": [{"formula": "LaAu3", "space_group": "P2_1/m", "share_of_atoms": 0.468, "formation_energy_eV_per_atom": -0.774, "structure_is_from": "our own calculations"}, {"formula": "La7Pt16", "space_group": "I-42m", "share_of_atoms": 0.299, "formation_energy_eV_per_atom": -1.148, "structure_is_by_analogy": true}, {"formula": "LaPtAu", "space_group": "Pnma", "share_of_atoms": 0.234, "formation_energy_eV_per_atom": -1.041, "structure_is_from": "our own calculations"}], "energy_above_that_mixture_meV_per_atom": 55}, "notes_on_the_results": {"notes": ["No lower state came from starting with parallel or opposed spins."]}, "run_times": {"relaxation_and_ground_state": ["The learned potential PET-MAD, first guess at the structure, which DFT may not use (7 atoms): 20 s on 4 vCPUs (AMD EPYC).", "Our DFT code, r²SCAN single point, 8 runs (7 atoms): from 9 s (200 k-points, light settings) to 19 s (200 k-points, spin-polarised, light settings) on 4 vCPUs (AMD EPYC), summing to 1.9 min.", "Our DFT code, r²SCAN single point, 5 runs: from 9 s (7 atoms, 576 k-points) to 23 s (14 atoms, 120 k-points, spin-polarised, light settings) on 16 vCPUs (AMD EPYC), summing to 80 s.", "Our DFT code, r²SCAN relaxation (7 atoms, 240 k-points, 6 steps): 15 s on 16 vCPUs (AMD EPYC).", "Our DFT code, r²SCAN single point with band energies (7 atoms, 300 k-points, bands at 424 k-points): 12 s on 16 vCPUs (AMD EPYC).", "Our DFT code, r²SCAN single point with density of states (7 atoms, 162 k-points, 1,296-point k-mesh for the density of states): 14 s on 16 vCPUs (AMD EPYC).", "Our DFT code, r²SCAN+SOC single point with density of states (7 atoms, 162 k-points, 1,296-point k-mesh for the density of states): 42 s on 16 vCPUs (AMD EPYC).", "Together these used 52 vCPU-minutes."]}}